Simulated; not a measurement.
{"formula": "Pd2Hg5", "space_group": "P4/mbm", "property": "plasma frequency and Fermi velocity", "method": {"name": "r²SCAN", "program": "The DFT code and BoltzTraP2 26.3.1", "known_error": "In our tests on 28 metals, its plasma frequencies missed the measured ones by 13% in the median and were mostly too high, most of all in the magnets Fe and FeSn, at 1.7 and 2.6 times the measured."}, "notes": ["BoltzTraP2 interpolated the bands from 520 irreducible k-points. The sums over the Fermi surface are at 300 K, without spin–orbit coupling. The plasma frequency is Drude's, unscreened. All electrons are taken to have one mean free path λ, which isn't calculated. Correlations that make electrons heavier are left out."], "caution": "The crystal's structure or ground state is in some doubt; see the notes after the results.", "values": {"plasma_frequency_eV": 5.31, "rms_fermi_velocity_1e5_m_per_s": 7.09, "resistivity_times_mean_free_path_1e-16_ohm_m2": 13.8, "lowest_plasma_frequency_eV": 5.21, "highest_plasma_frequency_eV": 5.36, "resistivity_times_mean_free_path_along_best_axis_1e-16_ohm_m2": 12.5, "resistivity_times_mean_free_path_along_worst_axis_1e-16_ohm_m2": 14.5}, "structure": {"cell": {"a": 9.772, "c": 2.971}, "sites": [["Pd", "4g", 0.1801, 0.6801, 0], ["Hg", "2c", 0, 0.5, 0.5], ["Hg", "8j", 0.0641, 0.2041, 0.5]], "relaxed_in": "r²SCAN", "starting_structure": "a measured one from the Crystallography Open Database"}, "ground_state": {"method": "r²SCAN", "program": "dft", "energy_above_hull_meV_per_atom": 55, "magnetic_order": "none"}, "notes_on_the_results": {"notes": ["The plasma frequency is 5.36 eV in the ab plane and 5.21 along c, with a root mean square of 5.31. On their own k-mesh, these sums have 0.44 states per eV and atom at the Fermi level.", "The resistivity times λ is 14.5 × 10⁻¹⁶ Ω m² in the ab plane and 12.5 along c, with a harmonic mean of 13.8.", "The remaining notes are on the crystal's structure and ground state.", "The crystal's relaxation moved far from the starting structure."]}, "run_times": {"this_property": ["r²SCAN single point with band energies, 7 runs (14 atoms, 144 k-points): from 11 s (bands at 42 k-points) to 43 s (bands at 320 k-points) on 16 vCPUs (AMD EPYC), summing to 3.5 min.", "BoltzTraP2, band interpolation and Boltzmann transport, 4 runs (14 atoms, 10 bands): from 8 s (520 irreducible k-points) to 9 s (210 irreducible k-points) on 4 vCPUs (AMD EPYC), summing to 35 s.", "Together these used 59 vCPU-minutes."]}}